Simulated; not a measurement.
{"film": "amorphous InGaZnO₄ of low density (5.24 g/cm³)", "defect": "an oxygen vacancy", "series": "Oxygen vacancies in amorphous InGaZnO₄ of low density (5.24 g/cm³), from site to site", "method": "Plane-wave PAW DFT in our DFT code, at the one k-point (¼, ¼, ¼) and at the film's own fixed lattice. r²SCAN found the structures, with the middle of a smooth cutoff at 330 eV in the searches and then at 540 eV. HSE06, DD-PBE0 and HISS are single points at those structures, at 510 eV. DD-PBE0 has 1/ε∞ = 0.307 of exact exchange, by the film's calculated ε∞, and HISS is a double range-separated hybrid. An even number of electrons was relaxed without spin, and then tested for a lower magnetic state in r²SCAN, but in the hybrids only at saddles with a narrow gap. \"HSE06, relaxed\" is no single point, but has each structure converged again in HSE06. At each charge DFT relaxed starting structures about the site, and for a full shell that stayed there a learned potential proposed more. The lowest form at the site was taken, which needn't be the lowest in the cell. Where hops were searched, it then settled, step by step, into any lower minimum that it reaches with its electrons kept, either over less than 0.2 eV or, if that minimum is no hop away, by a way no higher than its lowest hop. Values are for the settled form unless they say otherwise. A vacancy lies at that O site of the perfect film which is left over when all O are matched to those by the least movement, so it can move while trapped electrons stay on some of the same metals. An ionised one often settles at another site, and its main level then includes that move. Annealing, which wasn't done, would let an ionised one find lower sites and the glass close up further about it, and so raise its levels. A formation energy has the Fermi level at the conduction edge, counts O from ½O₂ and H from ½H₂ at rest, and has Kumagai and Oba's correction for a charge's images. A level (q/q′) is the Fermi level at which those charges tie. Levels are counted from the same method's conduction edge in the perfect cell, with its atoms at rest, so a negative one is in the gap and a positive one in the band. That edge is at Γ, from a 2×2×2 mesh. Electrons that spread over more than a quarter of the atoms are the band's, and give no value. Atoms' shares and charges, lengths and harmonic wavenumbers are r²SCAN's. A free energy adds the ideal gas and three modes for each atom that comes or goes, and no other change in the film's vibrations or edges. To see whether the glass itself had relaxed, each full shell's form was undone, with any missing O put back in the best of up to 25 holes. A form one hop away wasn't, and may include such a gain. It's the end of one of the lowest few hops, and others may end lower. In, Ga and Zn count as bonded to O within 2.65, 2.35 and 2.5 Å, and to H within 2.45, 2.2 and 2.25. A bond to O is broken or made if it passes that by 0.15 Å on both sides. Coordinates are in Å from the O, the vacant site, the H or the middle of two H.", "film's_making": "The film is modelled by 8 cubic, periodic and stoichiometric cells of 168 atoms, with no surface and no hydrogen of their own. A learned potential cooled each from a melt, at 10 K/ps from 1,900 to 700 K, in a swollen box that it then released, which left it less dense, with wider voids. r²SCAN relaxed the cells to zero pressure, though a cube keeps a shear stress of about 1 GPa, and aged them: it put a vacancy (neutral, and +2) or a proton at each O, or a hydride beside each metal atom, relaxed, undid that and relaxed again, and kept any form that was over 0.04 eV lower with no O–O or metal–metal bond. A wider search can still find lower ones. A sputtered or ALD film isn't made so, and its structure may differ.", "known_errors": "At 34 sites r²SCAN's search was repeated with twice the effort and another seed. Of their 60 forms, 49 kept their energy within 0.05 eV. Seven came out lower, by up to 0.4 eV (about 30% of r²SCAN's gap), and four higher, by up to 0.75. Forms in five compositions were relaxed again in cells eight times as large, in r²SCAN at the lower cutoff and with no new search. Some bare vacancies then gave their electrons to the band, and fell by 0.4 to 1.5 eV (30% of r²SCAN's gap or more), so the small cell can hold forms that a film wouldn't. They were all three neutral ones whose filled level lay within 0.3 eV of the conduction edge, three of 13 from there to 0.7, and seven of nine at +1 within 0.6, but none of 13 deeper forms. With electrons kept at the defect, 39 levels moved by 0.05 eV (root mean square; 4% of that gap), and 81 formation energies by 0.06, but 20 others, in which more than five atoms move over 0.5 Å, by 0.18 (15%). At the same structures, 16 r²SCAN levels differed in VASP by 0.04 eV, and 40 formation energies by 0.07 (root mean squares; 3 and 5% of the gap). From each method's conduction edge, 29 levels lay on average 0.57 eV higher in r²SCAN than in the RPA with G₀W₀'s edge, and 0.40 higher in HSE06 (19 and 14% of G₀W₀'s gap). DD-PBE0's and HISS's differed from the RPA's by 2 and 5% of it (root mean squares), though their gaps are 17% wider. Where the ionised vacancy barely stays at its site, how far it settles depends on the search. ", "lab_check": "We found no measured thermodynamic level or formation energy of this defect in an amorphous film, so those and their trends with composition are unchecked. In crystalline ZnO, each method makes the vacancy deep, with no stable +1 charge, as is observed. Its filled level's depth there was 32% (1.0 eV) less than its absorption peak's energy in HSE06, which misses our bar of 0.8 eV, and 9 to 11% less in DD-PBE0 and HISS. With no bar set, 53 neutral vacancies' filled levels in amorphous InGaZnO₄ were compared with the mean optical depths of states in two sorts of transistor, which were put down to vacancies only by comparison with DFT. On average HSE06's were 17 and 31% too shallow, DD-PBE0's 36 and 13% too deep, and HISS's within 15%. HSE06's gap of amorphous InGaZnO₄ is 21% under measured ones, and DD-PBE0's and HISS's are 8 to 9% over.", "cell": {"atoms": "In24 Ga24 Zn24 O96", "side_Å": 13.47, "film's_density_g/cm³": 5.24}, "site": "cell 3, site 79 (In3Zn), an O that was chosen at random, apart from its cell's others", "that_O_in_the_perfect_film": {"its_metals_(and_how_many_O_each_has)": "Zn at 2.07 Å (4 O), In at 2.09 Å (5 O), In at 2.15 Å (5 O), In at 2.25 Å (6 O)", "Bader_charge_e": -1.3, "electron's_potential_energy_over_the_mean_at_O_eV": 0.22, "atoms_within_3.5_Å_xyz": "O 0.00 0.00 0.00; Zn 1.25 0.75 -1.47; In 1.34 0.43 1.55; In -1.18 -1.51 -0.97; In -1.66 1.48 0.35; O -2.46 0.17 -1.20; O 2.10 1.81 0.02; O 0.39 -2.77 -0.59; O -0.21 2.23 1.79; O -0.71 2.85 -0.94; O 2.60 -0.67 -1.69; O 0.20 0.95 -3.07; O 2.58 -1.40 1.45; Zn 0.67 3.27 0.40; In 2.44 -2.28 -0.44; O -2.91 0.50 1.67"}, "cell's_gap_eV": {"r²SCAN": 1.25, "HSE06": 2.36, "DD-PBE0": 3.6, "HISS": 3.22, "HSE06, relaxed": 2.39}, "calculated_static_permittivity_in_the_correction": 10.0, "charges": [{"charge": "+2", "starting_structures": "28, of which 2 went to another place or bonding", "film's_change": {"furthest_move": "Zn by 1.95 Å", "move_over_0.5_Å": "3 Zn, 9 O, 2 In and 1 Ga", "bonds_broken": "4 In–O and 3 Zn–O", "bonds_made": "2 In–O and 6 Zn–O"}, "atoms_within_3.5_Å_xyz": "O -1.71 0.18 -0.97; In -1.25 -1.77 -1.01; In -1.92 1.77 0.45; O 2.01 1.75 -0.14; Zn 1.66 1.04 -1.94; O 0.35 -2.78 -0.26; O 2.35 -0.83 -1.61; O -0.48 2.48 1.75; In 2.67 0.71 1.54; O -0.84 2.90 -0.97; Zn 0.59 3.21 0.34; In 2.41 -2.35 -0.25; In -1.73 1.39 -2.62; O 2.84 -1.33 1.53", "formation_energy_eV": {"r²SCAN": 2.47, "HSE06": 2.51, "DD-PBE0": 3.58, "HISS": 3.39, "HSE06, relaxed": 2.59}, "of_which_the_images'_correction_in_r²SCAN_eV": 0.28}, {"charge": "+1", "starting_structures": "6, of which 3 gave electrons to the conduction band", "trapped_electrons": {"of_the_highest_filled_level": "In with 3 O has 20% (and gains 0.42 e), In with 4 O has 17% (and gains 0.34 e)", "closest_of_those_metals": "In–In at 3.11 Å, against 4.06 in the perfect film"}, "film's_change": {"furthest_move": "Zn by 1.14 Å", "move_over_0.5_Å": "3 Zn, 1 In and 4 O", "bonds_broken": "2 In–O, 1 Ga–O and 1 Zn–O", "bonds_made": "1 In–O and 4 Zn–O"}, "trapped_electrons'_Kohn–Sham_level_eV": {"r²SCAN": -1.37, "HSE06": -2.08, "DD-PBE0": -3.21, "HISS": -2.71, "HSE06, relaxed": -2.01}, "formation_energy_eV": {"r²SCAN": 3.9, "HSE06": 3.95, "DD-PBE0": 4.55, "HISS": 4.6, "HSE06, relaxed": 4.0}, "of_which_the_images'_correction_in_r²SCAN_eV": 0.11}, {"charge": "0", "starting_structures": "35, of which 8 gave electrons to the conduction band", "trapped_electrons": {"of_the_highest_filled_level": "In with 3 O has 17% (and gains 0.61 e), In with 3 O has 16% (and gains 0.59 e)", "closest_of_those_metals": "In–In at 2.77 Å, against 4.06 in the perfect film"}, "film's_change": {"furthest_move": "In by 1.22 Å", "move_over_0.5_Å": "2 In, 4 Zn and 6 O", "bonds_broken": "3 In–O, 1 Ga–O and 1 Zn–O", "bonds_made": "1 In–O and 4 Zn–O"}, "atoms_within_3.5_Å_xyz": "In -0.82 -1.20 0.16; In 1.23 0.05 1.54; O -2.02 0.19 -0.88; O 1.90 1.68 0.23; O 0.45 -2.51 -0.80; Zn 1.76 1.26 -1.71; In -2.01 1.86 0.48; O -0.78 2.87 -0.91; O -0.60 2.57 1.85; In -1.59 1.27 -2.55; O 0.37 1.14 -3.08; O 2.78 -0.49 -1.75; Zn 0.57 3.26 0.49; O 2.71 -1.55 1.32; In 2.52 -2.24 -0.64", "trapped_electrons'_Kohn–Sham_level_eV": {"r²SCAN": -1.06, "HSE06": -1.77, "DD-PBE0": -2.86, "HISS": -2.32, "HSE06, relaxed": -1.86}, "formation_energy_eV": {"r²SCAN": 3.03, "HSE06": 2.65, "DD-PBE0": 2.7, "HISS": 2.88, "HSE06, relaxed": 2.67}}], "level_(+2/0)_from_the_conduction_edge_eV": {"r²SCAN": 0.28, "HSE06": 0.07, "DD-PBE0": -0.44, "HISS": -0.26, "HSE06, relaxed": 0.04}, "stable_charge_at_the_conduction_edge,_before_any_hop": {"r²SCAN": "+2", "HSE06": "+2", "DD-PBE0": "0", "HISS": "0", "HSE06, relaxed": "+2"}, "those_methods_agree_on_it": false, "levels_with_every_charge_at_the_chosen_site_eV": {"(+2/+1)": {"r²SCAN": 1.43, "HSE06": 1.44, "DD-PBE0": 0.96, "HISS": 1.21, "HSE06, relaxed": 1.41}, "(+1/0)": {"r²SCAN": -0.88, "HSE06": -1.3, "DD-PBE0": -1.85, "HISS": -1.72, "HSE06, relaxed": -1.33}}, "correlation_energy_U_there,_the_second_electron's_level_less_the_first's_eV": {"r²SCAN": -2.31, "HSE06": -2.73, "DD-PBE0": -2.81, "HISS": -2.93, "HSE06, relaxed": -2.75}, "notes": ["At charge +2, the film doesn't go back once the defect is undone, but in r²SCAN stays 0.07 eV over where it began.", "At charge +1, the program warns of unconfirmed_state in HSE06, DD-PBE0, HISS and relaxed HSE06."], "note_on_the_runs": "A run of rough relaxations has up to four, with the time of all and the steps of the longest.", "run_times": ["rough r²SCAN relaxations of a search, in our DFT code, 47 runs (167 to 168 atoms): 80 to 875 s each on 8 vCPUs (AMD EPYC, Intel Xeon).", "relaxations with a learned potential, and not DFT, 2 runs (167 atoms): 6 to 8 s each on one shared H100.", "r²SCAN relaxation and single point, in our DFT code, 6 runs (167 to 168 atoms): 232 to 851 s each on 8 vCPUs (AMD EPYC).", "single points in HSE06, DD-PBE0, HISS, with the search for lower states, in our DFT code, 4 runs (167 to 168 atoms): 42 to 176 s each on one H200.", "HSE06 relaxation and single point, in our DFT code, 4 runs (167 to 168 atoms): 24 to 68 s each on one H200.", "rough r²SCAN relaxations of a search, in our DFT code, 4 runs (167 atoms): 424 to 1,545 s each on 4 vCPUs (AMD EPYC, Intel Xeon).", "the molecule O₂ in each method, in our DFT code (2 atoms): 46 s on one H200.", "r²SCAN force constants by finite differences, in our DFT code (168 atoms): 311 s on 8 vCPUs (Intel Xeon).", "single points in r²SCAN, HSE06, DD-PBE0, HISS, with the search for lower states, in our DFT code (168 atoms): 137 s on one H200.", "single points in HSE06, with the search for lower states, in our DFT code (168 atoms): 43 s on one H200."]}